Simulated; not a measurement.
{"formula": "Cu7Zn", "space_group": "Fm-3m", "property": "relaxed structure and formation energy", "method": {"name": "r²SCAN", "program": "dft", "known_error": "On alloys and other crystals with few anions or none in our tests, it missed measured formation enthalpies by 0.05 eV per atom and volumes by 1.5% on average. Its competing phases and elements may have used any of our builds. Put on one zero, their energies agreed within 0.13 meV per atom in nine of ten, but about one magnetic run in fifty ended in another state."}, "notes": ["A learned potential took the relaxation's first steps, and DFT finished it. No distortion of lower symmetry was looked for, except any that an order of spins or orbitals brings, so the crystal may be unstable against one.", "The hull is built from a list of measured and predicted phases of these elements, in the same method. Most of those were relaxed by a learned potential and then loosely by DFT, which in a few left the potential's cell as it was.", "In our tests the cohesive energies of 22 transition metals missed by 0.4 eV per atom on average, and a compound carries its elements' errors in proportion.", "The states at the Fermi level are averaged over about 0.1 eV.", "A label such as Cu1 counts that element's sites, in the structure's order.", "The formation energy is relative to fcc Cu and hcp Zn.", "Our list of phases has no other structure of this formula, so none was compared."], "structure": {"cell": {"a": 7.201}, "sites": [["Cu", "4a", 0, 0, 0], ["Cu", "24d", 0, 0.25, 0.25], ["Zn", "4b", 0.5, 0.5, 0.5]], "relaxed_in": "r²SCAN", "before_relaxation": {"source": "a calculated one from the Alexandria database", "space_group": "Fm-3m", "cell": {"a": 7.307}, "sites": [["Cu", "4a", 0, 0, 0], ["Cu", "24d", 0, 0.25, 0.25], ["Zn", "4b", 0.5, 0.5, 0.5]]}}, "values": {"formation_energy_eV_per_atom": -0.037, "energy_above_hull_meV_per_atom": 1, "cohesive_energy_eV_per_atom": 3.63, "band_gap_eV": 0.0, "states_at_fermi_level_per_eV_per_atom": 0.3, "unenhanced_sommerfeld_coefficient_mJ_per_K2_per_mol_of_atoms": 0.7, "density_g_per_cm3": 9.07, "volume_Å3_per_atom": 11.67, "magnetic_order": "none", "dimensions_of_bonding": 3, "is_polar": false, "nearest_neighbours_Å": {"Cu–Cu": 2.55, "Cu–Zn": 2.55}, "neighbours": {"Cu1": "12 Cu at 2.55 Å [cuboctahedron]", "Cu2": "10 Cu at 2.55 Å and 2 Zn at 2.55 Å [cuboctahedron]", "Zn": "12 Cu at 2.55 Å [cuboctahedron]"}, "lowest_mixture_of_other_formulas": [{"formula": "Cu3Zn", "space_group": "Pm-3m", "share_of_atoms": 0.5, "formation_energy_eV_per_atom": -0.076, "structure_is_by_analogy": true}, {"formula": "Cu", "share_of_atoms": 0.5}], "energy_above_that_mixture_meV_per_atom": 1}, "notes_on_the_results": {"notes": ["The relaxed crystal is itself among the listed phases, one from Alexandria.", "No lower state came from starting with parallel spins."]}, "run_times": {"relaxation_and_ground_state": ["The learned potential PET-MAD, first guess at the structure, which DFT may not use (8 atoms): 17 s on 4 vCPUs (AMD EPYC).", "r²SCAN single point, 5 runs (8 atoms): from 5 s (7×7×7 k-mesh, light settings) to 8 s (1,024 k-points) on 4 vCPUs (AMD EPYC), summing to 33 s.", "r²SCAN relaxation (8 atoms, 432 k-points, 5 steps): 11 s on 4 vCPUs (AMD EPYC).", "r²SCAN single point with band energies (8 atoms, 8×8×8 k-mesh, bands at 96 k-points): 12 s on 4 vCPUs (AMD EPYC).", "Together these used 4.9 vCPU-minutes."]}}